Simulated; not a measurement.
{"formula": "C4H6F4O2", "space_group": "P2_1/c", "property": "effective masses", "method": {"name": "r²SCAN+rVV10 without spin–orbit coupling or phonons, as the bare bands' conductivity masses, averaged over each edge's carriers at 300 K", "program": "The DFT code and BoltzTraP2 26.3.1"}, "notes": ["A carrier's mass is the harmonic mean over directions.", "The distance to the next band is the least at one k-point, among the states within 0.1 eV of the edge.", "Values are capped at 50 mₑ. A heavier mass is only rough, and the interpolation's noise can make it far too light.", "Coordinates of k are in the reciprocal axes of the conventional cell.", "The remaining notes are on the crystal's structure and ground state.", "In a crystal of molecules, the gap in r²SCAN+rVV10 was typically 35 to 45% narrower than by G₀W₀ in our tests."], "caution": "Some of these results are doubtful; see the notes after them.", "values": {"electron_mass_mₑ": 1.0, "electron_masses_by_direction_mₑ": {"at 19° from the normal to the ab plane": 0.73, "along b": 0.81, "at 19° from a": 2.7}, "electron_density_of_states_mass_mₑ": 1.2, "effective_density_of_conduction_states_at_300_K_per_cm3": 3.1e+19, "conduction_bottom_at": "zone-boundary point k = (0.5, 0, 0)", "distance_to_the_next_conduction_band_eV": 0.51, "hole_mass_mₑ": 7.5, "hole_masses_by_direction_mₑ": {"at 20° from [101]": 2.7, "along b": 42, "at 24° from [10−1]": "over 50"}, "hole_density_of_states_mass_mₑ": 17, "effective_density_of_valence_states_at_300_K_per_cm3": 1.7e+21, "valence_top_at": "near k = (0.12, 0, −0.26)", "distance_to_the_next_valence_band_eV": 0.0}, "structure": {"cell": {"a": 5.25, "b": 8.465, "c": 12.267, "beta": 99.87}, "sites": [["C", "4e", 0.0509, 0.2421, 0.0412], ["C", "4e", 0.2372, 0.738, 0.9969], ["C", "4e", 0.3295, 0.6305, 0.6925], ["C", "4e", 0.336, 0.7229, 0.1221], ["H", "4e", 0.0025, 0.6345, 0.7492], ["H", "4e", 0.077, 0.1253, 0.1807], ["H", "4e", 0.1172, 0.1367, 0.003], ["H", "4e", 0.1495, 0.1555, 0.5142], ["H", "4e", 0.429, 0.6611, 0.7754], ["H", "4e", 0.4398, 0.5377, 0.6599], ["O", "4e", 0.0748, 0.5767, 0.6918], ["O", "4e", 0.1046, 0.2349, 0.158], ["F", "4e", 0.1977, 0.6035, 0.1599], ["F", "4e", 0.3159, 0.606, 0.9481], ["F", "4e", 0.3668, 0.6376, 0.4596], ["F", "4e", 0.4133, 0.1741, 0.365]], "relaxed_in": "r²SCAN+rVV10", "starting_structure": "a measured one from the Crystallography Open Database"}, "ground_state": {"method": "r²SCAN+rVV10", "program": "dft", "energy_above_hull_meV_per_atom": 243, "magnetic_order": "none"}, "notes_on_the_results": {"notes": ["The valence band comes within 0.02 eV of its top at the zone-boundary point k = (0.5, 0, 0) too.", "Holes, whose edge lies at a point near k = (0.12, 0, −0.26): 2.72 mₑ at 20° from [101], 42.4 along b and 120 at 24° from [10−1], with a harmonic mean of 7.52. Their band comes within 0.02 eV of that edge at the zone-boundary point k = (0.5, 0, 0), where the gap counts as direct. Their density-of-states mass, with all bands and valleys, is 16.6 mₑ. At the edge's own wavevector, the next band lies 0.04 eV lower. Among the states within 0.1 eV of the edge, that vertical distance falls to zero.", "The remaining notes are on the crystal's structure and ground state.", "Its volume ends 7% smaller than in the measured structure from which it began. The calculation leaves out thermal and zero-point expansion."], "on_the_method": {"known_error": "We have no test on crystals of molecules or on bands as narrow as its holes', whose masses depend strongly on the functional, and whose real carriers often hop as small polarons."}}, "run_times": {"this_property": ["r²SCAN+rVV10 single point with band energies, 7 runs (64 atoms, 20 k-points): from 10 s (bands at 1 k-point) to 2.8 min (bands at 320 k-points) on 16 vCPUs, summing to 6.0 min.", "BoltzTraP2, band interpolation and Boltzmann transport (64 atoms, 10 bands, 597 irreducible k-points): 15 s on 4 vCPUs (Intel Xeon).", "Together these used 97 vCPU-minutes."]}}